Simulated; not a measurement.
{"formula": "Ti4CoRh", "space_group": "P4/mmm", "property": "relaxed structure and formation energy", "method": {"name": "r²SCAN", "program": "dft", "known_error": "On magnetic metals in our tests, it missed measured formation enthalpies by 0.08 eV per atom and volumes by 2% on average. Its competing phases and elements may have used any of our builds. Put on one zero, their energies agreed within 0.13 meV per atom in nine of ten, but about one magnetic run in fifty ended in another state."}, "notes": ["A learned potential took the relaxation's first steps, and DFT finished it. No distortion of lower symmetry was looked for, except any that an order of spins or orbitals brings, so the crystal may be unstable against one.", "The hull is built from a list of measured and predicted phases of these elements, in the same method. Most of those were relaxed by a learned potential and then loosely by DFT, which in a few left the potential's cell as it was.", "In our tests the cohesive energies of 22 transition metals missed by 0.4 eV per atom on average, and a compound carries its elements' errors in proportion.", "The states at the Fermi level are averaged over about 0.1 eV.", "A label such as Ti1 counts that element's sites, in the structure's order.", "The formation energy is relative to ω-Ti (lower in r²SCAN than its usual form), ferromagnetic fcc Co (lower in r²SCAN than its usual form) and fcc Rh.", "Our list of phases has no other structure of this formula, so none was compared.", "r²SCAN puts the magnetic metals Cr, Fe and Co too low in energy beside many of their compounds, so one that has been made can seem unstable, most of all where that element is among its competing phases. In our tests, the formation energies of CoSb, Co₂P, Zr₂Co, HfCo₂, FeGe, FeSi and Cr₃Si lay about 0.1 to 0.2 eV per atom above measured ones, but those of Pt's alloys with Cr or Fe (CrPt₃, FePt, FePt₃ and Fe₃Pt) lay about as far below.", "r²SCAN can give a metal moments that are too large, or that the real one lacks, and can choose the wrong order."], "caution": "Some of these results are doubtful; see the notes after them.", "values": {"formation_energy_eV_per_atom": -0.456, "energy_above_hull_meV_per_atom": 13, "cohesive_energy_eV_per_atom": 5.27, "band_gap_eV": 0.0, "states_at_fermi_level_per_eV_per_atom": 0.6, "unenhanced_sommerfeld_coefficient_mJ_per_K2_per_mol_of_atoms": 1.42, "density_g_per_cm3": 6.6, "volume_Å3_per_atom": 14.82, "magnetic_order": "antiferromagnetic", "kind_of_order_is_decided_in_this_method": false, "net_moment_μB_per_formula_unit": 0.0, "dimensions_of_bonding": 3, "is_polar": false, "nearest_neighbours_Å": {"Ti–Co": 2.6, "Ti–Rh": 2.67}, "neighbours": {"Ti1": "4 Rh at 2.67 Å and 9 Ti (4 at 2.78, 4 at 3.03 and 1 at 3.18 Å)", "Ti2": "4 Co at 2.60 Å and 9 Ti (4 at 2.78, 1 at 2.96 and 4 at 3.03 Å)", "Co": "8 Ti at 2.60 Å and 4 Co at 3.03 Å", "Rh": "8 Ti at 2.67 Å and 4 Rh at 3.03 Å"}, "lowest_mixture_of_other_formulas": [{"formula": "Ti2Rh", "space_group": "I4/mmm", "share_of_atoms": 0.5, "formation_energy_eV_per_atom": -0.667, "structure_is_from": "the Materials Project"}, {"formula": "TiCo", "space_group": "Pm-3m", "share_of_atoms": 0.333, "formation_energy_eV_per_atom": -0.408, "structure_is_from": "the Materials Project"}, {"formula": "Ti", "share_of_atoms": 0.167}], "energy_above_that_mixture_meV_per_atom": 13}, "structure": {"cell": {"a": 3.03, "c": 9.687}, "sites": [["Ti", "2g", 0, 0, 0.3359], ["Ti", "2h", 0.5, 0.5, 0.1527], ["Co", "1a", 0, 0, 0], ["Rh", "1d", 0.5, 0.5, 0.5]], "relaxed_in": "r²SCAN", "before_relaxation": {"source": "a calculated one from the Open Quantum Materials Database", "space_group": "P4/mmm", "cell": {"a": 3.022, "c": 9.662}, "sites": [["Ti", "2g", 0, 0, 0.3338], ["Ti", "2h", 0.5, 0.5, 0.1531], ["Co", "1a", 0, 0, 0], ["Rh", "1d", 0.5, 0.5, 0.5]]}}, "notes_on_the_results": {"notes": ["The relaxed crystal is itself among the listed phases, one from OQMD.", "The magnetic order is undecided, since the lowest states are too close to rank with confidence."]}, "run_times": {"relaxation_and_ground_state": ["The learned potential PET-OMat, first guess at the structure, which DFT may not use (6 atoms): 8 s on 4 vCPUs (Intel Xeon).", "r²SCAN single point, 10 runs: from 7 s (6 atoms, 128 k-points, spin-polarised) to 29 s (12 atoms, 256 k-points, spin-polarised, light settings) on 4 vCPUs (AMD EPYC), summing to 3.0 min.", "r²SCAN single point, 5 runs (spin-polarised): from 12 s (12 atoms, 256 k-points, light settings) to 37 s (24 atoms, 128 k-points, light settings) on 16 vCPUs (AMD EPYC), summing to 1.8 min.", "r²SCAN relaxation (6 atoms, 432 k-points, spin-polarised, 5 steps): 12 s on 16 vCPUs (AMD EPYC).", "r²SCAN single point with band energies (12 atoms, 512 k-points, bands at 147 k-points, spin-polarised): 31 s on 16 vCPUs (AMD EPYC).", "Together these used 53 vCPU-minutes."]}}